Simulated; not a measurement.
{"formula": "YGe", "space_group": "Cmcm", "property": "dilute substitutional solute", "of": {"solute": "La"}, "method": {"name": "r²SCAN supercell, relaxed in a fixed cell and corrected for its strain", "program": "dft", "known_error": "In pure non-magnetic metals, plain r²SCAN missed 22 measured heats of solution by 0.13 eV on average and up to 0.5, 32 changes of volume by 0.6 Å³ and up to 3.8, with transition metals' the worst, and 18 bindings with a vacancy by 0.07 eV and up to 0.2, and all three heats at saturation were 0.3 to 0.7 eV too high; no compound was checked."}, "notes": ["One atom of La took the place of one of Y or Ge in a supercell of 48 atoms that repeats every 10.7 Å, and the atoms were relaxed in the fixed cell. Each of two unlike sites was calculated."], "caution": "Some of these results are doubtful; see the notes after them.", "values": {"replaces": "Y", "heat_of_solution_from_its_element_eV": -1.38, "chemical_potential_of_the_replaced_atom_for_that_heat_from_its_element_eV": -1.74, "heat_of_solution_at_saturation_eV": 0.31, "change_of_volume_Å3_per_solute_atom": 9.1}, "structure": {"cell": {"a": 4.286, "b": 10.729, "c": 3.955}, "sites": [["Y", "4c", 0, 0.1384, 0.25], ["Ge", "4c", 0, 0.4152, 0.25]], "relaxed_in": "r²SCAN", "starting_structure": "a calculated one from the Materials Project"}, "ground_state": {"method": "r²SCAN", "program": "dft", "energy_above_hull_meV_per_atom": 0, "magnetic_order": "none"}, "notes_on_the_results": {"notes": ["Its heat of solution on Y is −1.38 eV, counted from double hcp La (space group P6_3/mmc), so dissolving it gives off heat. That is for the growth of the host that favours the solute most, with a chemical potential, counted from the element at 0 K, of −1.74 eV for Y, in equilibrium with solid Y₂Ge₃ from our own calculations. The heat would be 3.22 eV on Ge, in the growth that favours each. So those differences needn't be site preferences. The La prefers the site of Y to that of Ge by 5.11 eV where the host is grown poorest in Y, and the site of Y to that of Ge by 4.09 eV where it is poorest in Ge. At saturation the heat on Y is 0.31 eV, with chemical potentials, counted from the elements at 0 K, of −1.35 eV for La and −1.40 eV for Y, in equilibrium with solid La₃Ge₅ from the Materials Project and solid La₂Y₃Ge₄ from Alexandria. That heat depends on how stable solid La₂Y₃Ge₄ really is, for which only a predicted structure was used. The higher the heat at saturation, the less dissolves.", "With the La on Y, relaxing moves the nearest atoms: 7 Ge by 0.06 Å outwards on average. The La ends 0.04 Å off the site, and as nearest neighbours has 7 Ge at 3.03 to 3.27 Å and 2 Y at 3.59 Å. By the cell's stress and the host's bulk modulus, each atom of La would swell the crystal by 9.1 Å³, or 40% of a mean atom's volume. For the fixed cell's strain, 0.01 eV has been taken off its energy there. This state has no moments, and no run started with one on the solute.", "On Ge the La would change the volume by +17.4 Å³, ends 0.65 Å off the site, and has 5 Y at 2.78 to 3.33 Å and 2 Ge at 2.89 to 3.16 Å.", "No site between the atoms was calculated. Each cell was relaxed again after the La had been pushed 0.3 Å off its place, so that no symmetry could hold it. That lowered the cell's energy by 0.08 eV for the lone La on Ge, and the results above are for that form. A lower form may still have been missed. Zero-point motion and the entropy of vibrations are left out."]}, "run_times": {"this_property": ["Choice of a supercell: 3 s on 16 vCPUs (Intel Xeon).", "r²SCAN single point, 3 runs (4 atoms, 1,728 k-points): 14 to 15 s each on 4 vCPUs (AMD EPYC), summing to 44 s.", "r²SCAN single point, 3 runs (48 atoms, 144 k-points): 2.0 to 5.1 min each on 16 vCPUs (AMD EPYC), summing to 9.6 min.", "r²SCAN relaxation in a fixed cell, 7 runs (48 atoms, 16 k-points): from 30 s (4 steps) to 1.8 min (9 steps) on 16 vCPUs (AMD EPYC), summing to 6.3 min.", "Together these used 4.3 vCPU-hours.", "Its runs, timed or not, include those on the perfect crystal, but not any shared ones behind its elements' energies and its competing phases."]}}